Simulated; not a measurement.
{"formula": "Cu5ZnGa2", "space_group": "I4/mmm", "property": "relaxed structure and formation energy", "method": {"name": "r²SCAN", "program": "dft", "known_error": "On alloys and other crystals with few anions or none in our tests, it missed measured formation enthalpies by 0.05 eV per atom and volumes by 1.5% on average. Its competing phases and elements may have used any of our builds. Put on one zero, their energies agreed within 0.13 meV per atom in nine of ten, but about one magnetic run in fifty ended in another state."}, "notes": ["A learned potential took the relaxation's first steps, and DFT finished it. No distortion of lower symmetry was looked for, except any that an order of spins or orbitals brings, so the crystal may be unstable against one.", "The hull is built from a list of measured and predicted phases of these elements, in the same method. Most of those were relaxed by a learned potential and then loosely by DFT, which in a few left the potential's cell as it was.", "In our tests the cohesive energies of 22 transition metals missed by 0.4 eV per atom on average, and a compound carries its elements' errors in proportion.", "The states at the Fermi level are averaged over about 0.1 eV.", "A label such as Cu1 counts that element's sites, in the structure's order.", "The formation energy is relative to fcc Cu, hcp Zn and α-Ga."], "structure": {"cell": {"a": 3.939, "c": 12.913}, "sites": [["Cu", "2a", 0, 0, 0], ["Cu", "8g", 0, 0.5, 0.1223], ["Zn", "2b", 0, 0, 0.5], ["Ga", "4e", 0, 0, 0.2478]], "relaxed_in": "r²SCAN", "before_relaxation": {"source": "a calculated one from the Alexandria database", "space_group": "I4/mmm", "cell": {"a": 3.92, "c": 13.634}, "sites": [["Cu", "2a", 0, 0, 0], ["Cu", "8g", 0, 0.5, 0.1229], ["Zn", "2b", 0, 0, 0.5], ["Ga", "4e", 0, 0, 0.2484]]}}, "values": {"formation_energy_eV_per_atom": -0.059, "energy_above_hull_meV_per_atom": 61, "cohesive_energy_eV_per_atom": 3.39, "band_gap_eV": 0.0, "states_at_fermi_level_per_eV_per_atom": 0.24, "unenhanced_sommerfeld_coefficient_mJ_per_K2_per_mol_of_atoms": 0.56, "density_g_per_cm3": 8.66, "volume_Å3_per_atom": 12.52, "magnetic_order": "none", "dimensions_of_bonding": 3, "is_polar": false, "nearest_neighbours_Å": {"Cu–Cu": 2.52, "Cu–Zn": 2.52, "Cu–Ga": 2.55}, "neighbours": {"Cu1": "8 Cu at 2.52 Å and 4 Zn at 2.79 Å", "Cu2": "6 Cu (2 at 2.52 and 4 at 2.79 Å), 2 Zn at 2.52 Å and 4 Ga (2 at 2.55 and 2 at 2.59 Å)", "Zn": "12 Cu (8 at 2.52 and 4 at 2.79 Å) [cuboctahedron]", "Ga": "8 Cu (4 at 2.55 and 4 at 2.59 Å) and 4 Ga at 2.79 Å"}, "shortest_distances_of_other_pairs_Å": {"Zn–Ga": 3.26, "Zn–Zn": 3.94}, "lowest_mixture_of_other_formulas": [{"formula": "Cu9Ga4", "space_group": "P-43m", "share_of_atoms": 0.751, "formation_energy_eV_per_atom": -0.118, "structure_is_from": "the Materials Project"}, {"formula": "Cu5Zn8", "space_group": "I-43m", "share_of_atoms": 0.203, "formation_energy_eV_per_atom": -0.126, "structure_is_from": "the Materials Project"}, {"formula": "Cu10Ga7", "space_group": "C2/m", "share_of_atoms": 0.046, "formation_energy_eV_per_atom": -0.121, "structure_is_by_analogy": true}], "energy_above_that_mixture_meV_per_atom": 61}, "notes_on_the_results": {"notes": ["Another structure of this formula, one from Alexandria in space group I4/mmm too but with its atoms arranged differently, lies 25 meV per atom below the crystal. That structure has a formation energy of −0.084 eV per atom and 12.4 Å³ per atom, and is listed with 8 atoms in its primitive cell. On its own mesh of k-points, that structure's gap is zero in r²SCAN.", "No lower state came from starting with parallel spins."]}, "run_times": {"relaxation_and_ground_state": ["The learned potential PET-MAD, first guess at the structure, which DFT may not use (8 atoms): 12 s on 4 vCPUs (AMD EPYC).", "r²SCAN single point, 5 runs (8 atoms): from 4 s (400 k-points, light settings) to 16 s (972 k-points) on 4 vCPUs, summing to 46 s.", "r²SCAN relaxation (8 atoms, 400 k-points, 7 steps): 23 s on 4 vCPUs (Intel Xeon).", "r²SCAN relaxation (8 atoms, 972 k-points, 13 steps): 12 s on 16 vCPUs (AMD EPYC).", "r²SCAN single point with band energies (8 atoms, 512 k-points, bands at 210 k-points): 21 s on 4 vCPUs (Intel Xeon).", "Together these used 10 vCPU-minutes."]}}